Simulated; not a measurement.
{"formula": "As2P", "space_group": "Cm", "property": "infrared spectrum", "method": {"name": "r²SCAN+rVV10, from the harmonic vibrations at Γ and the Born charges, with the response to a field in r²SCAN", "program": "dft", "known_error": "In our tests of r²SCAN on 200 measured infrared and Raman lines of 41 crystals, half of the frequencies were within 1.6% and nine in ten within 7%, soft ones worst, but no intensity was compared with a measurement."}, "notes": ["By symmetry, the optical modes are 10A′ + 5A″, seen in both Raman and infrared spectra.", "Only a few kinds of bond are examined in naming a mode's motion, so it may also stretch others.", "The lines are at their harmonic, transverse frequencies. Stability away from Γ wasn't calculated. Intensities are areas, averaged over directions and for a mole of the formula as it's written. A relative one has the largest as 100. Brackets give the direction of the field that is absorbed. Only the main shares of the kinetic energy are given."], "caution": "Some of these results are doubtful; see the notes after them.", "structure": {"cell": {"a": 11.093, "b": 3.514, "c": 8.303, "beta": 121.57}, "sites": [["As", "2a", 0, 0, 0], ["As", "2a", 0.1767, 0, 0.646], ["As", "2a", 0.3685, 0, 0.5766], ["As", "2a", 0.7871, 0, 0.3364], ["P", "2a", 0.5405, 0, 0.2168], ["P", "2a", 0.7522, 0, 0.869]], "relaxed_in": "r²SCAN+rVV10", "starting_structure": "a calculated one from the Alexandria database"}, "values": {"infrared_active_lines": 15, "strongest_line_cm-1": 317, "its_intensity_km_per_mol": 11.8, "total_intensity_km_per_mol": 35.7, "highest_polar_longitudinal_frequency_cm-1": 384, "lines": [{"frequency_cm-1": 63, "symmetry": "A′ (⊥ b)", "relative_intensity": 12, "raman_active": true, "kinetic_energy": "As 84%, P 16%"}, {"frequency_cm-1": 95, "symmetry": "A″ (∥ b)", "relative_intensity": 0, "raman_active": true, "kinetic_energy": "As 89%"}, {"frequency_cm-1": 105, "symmetry": "A″ (∥ b)", "relative_intensity": 0, "raman_active": true, "kinetic_energy": "As 78%, P 22%"}, {"frequency_cm-1": 108, "symmetry": "A′ (⊥ b)", "relative_intensity": 2, "raman_active": true, "kinetic_energy": "As 79%, P 21%"}, {"frequency_cm-1": 125, "symmetry": "A′ (⊥ b)", "relative_intensity": 3, "raman_active": true, "kinetic_energy": "As 88%"}, {"frequency_cm-1": 135, "symmetry": "A′ (⊥ b)", "relative_intensity": 0, "raman_active": true, "kinetic_energy": "As 80%, P 20%"}, {"frequency_cm-1": 242, "symmetry": "A″ (∥ b)", "relative_intensity": 0, "raman_active": true, "kinetic_energy": "As 100%", "motion": "stretches As–As"}, {"frequency_cm-1": 244, "symmetry": "A′ (⊥ b)", "relative_intensity": 2, "raman_active": true, "kinetic_energy": "As 99%", "motion": "stretches As–As"}, {"frequency_cm-1": 272, "symmetry": "A′ (⊥ b)", "relative_intensity": 17, "raman_active": true, "kinetic_energy": "As 99%", "motion": "stretches As–As"}, {"frequency_cm-1": 313, "symmetry": "A″ (∥ b)", "relative_intensity": 16, "raman_active": true, "kinetic_energy": "P 75%, As 25%", "motion": "stretches As–P"}, {"frequency_cm-1": 317, "symmetry": "A′ (⊥ b)", "relative_intensity": 100, "raman_active": true, "kinetic_energy": "P 73%, As 27%", "motion": "stretches As–P"}, {"frequency_cm-1": 323, "symmetry": "A″ (∥ b)", "relative_intensity": 91, "raman_active": true, "kinetic_energy": "P 74%, As 26%", "motion": "stretches As–P"}, {"frequency_cm-1": 333, "symmetry": "A′ (⊥ b)", "relative_intensity": 30, "raman_active": true, "kinetic_energy": "P 74%, As 26%", "motion": "stretches As–P"}, {"frequency_cm-1": 369, "symmetry": "A′ (⊥ b)", "relative_intensity": 15, "raman_active": true, "kinetic_energy": "P 77%, As 23%", "motion": "stretches As–P"}, {"frequency_cm-1": 384, "symmetry": "A′ (⊥ b)", "relative_intensity": 11, "raman_active": true, "kinetic_energy": "P 71%, As 29%", "motion": "stretches As–P"}]}, "ground_state": {"method": "r²SCAN+rVV10", "program": "dft", "energy_above_hull_meV_per_atom": 41, "magnetic_order": "none"}, "notes_on_the_results": {"notes": ["The second strongest line, at 323 cm⁻¹, is 91% as strong as the strongest, so a small error could make them change places.", "The Born charges, as means over directions and each element's atoms, are 0.19 for As and −0.37 for P. A line's dipole needn't follow from the mean Born charges, since their principal values run from −0.60 to 0.65 for As and from −0.81 to 0.10 for P.", "The remaining notes are on the crystal's structure and ground state.", "In r²SCAN+rVV10, a gap as narrow as this crystal's is often half the real one, or less."]}, "run_times": {"this_property": ["r²SCAN+rVV10 finite-difference Γ-point phonons with their ground state (6 atoms, 288 k-points): 2.1 min on 16 vCPUs (Intel Xeon).", "r²SCAN DFPT permittivity and Born charges with their ground state (6 atoms, 288 k-points, further k-points of its own for the field's response): 2.5 min on 16 vCPUs (Intel Xeon).", "Together these used 73 vCPU-minutes."]}}